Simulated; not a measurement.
{"formula": "Sr2MgPd4P3", "space_group": "P-4m2", "property": "electric field gradients and quadrupole couplings", "method": {"name": "r²SCAN", "program": "dft", "known_error": "In our tests on 74 crystals, 83 quadrupole couplings of various elements lay typically 10% from the measured ones, and within 25% four times in five, though small ones can be far off."}, "notes": ["The gradients are for atoms at rest. Vzz is the tensor's principal value of largest size. A coupling is the size of eQVzz/h, for the isotope's tabulated quadrupole moment Q (Stone, IAEA, INDC(NDS)-0833, 2021). A site's number counts its element's sites in the structure's order."], "caution": "Some of these results are doubtful; see the notes after them.", "structure": {"cell": {"a": 4.226, "c": 10.388}, "sites": [["Sr", "2g", 0, 0.5, 0.261], ["Mg", "1a", 0, 0, 0], ["Pd", "1c", 0.5, 0.5, 0.5], ["Pd", "1d", 0, 0, 0.5], ["Pd", "2g", 0, 0.5, 0.8583], ["P", "1b", 0.5, 0.5, 0], ["P", "2g", 0, 0.5, 0.6277]], "relaxed_in": "r²SCAN", "starting_structure": "a calculated one from the Alexandria database"}, "values": {"sites": {"Sr": {"Vzz_1e21_V_per_m2": 2.54, "asymmetry": 0.3, "isotope": "87Sr", "quadrupole_coupling_size_MHz": 18.8, "highest_NQR_line_MHz": 3.1}, "Mg": {"Vzz_1e21_V_per_m2": 0.37, "asymmetry": 0.0, "Vzz_axis": "along c", "isotope": "25Mg", "quadrupole_coupling_size_MHz": 1.8, "highest_NQR_line_MHz": 0.539}, "Pd1": {"Vzz_1e21_V_per_m2": null}, "Pd2": {"Vzz_1e21_V_per_m2": null}, "Pd3": {"Vzz_1e21_V_per_m2": null}, "P1": {"Vzz_1e21_V_per_m2": -0.41, "asymmetry": 0.0}, "P2": {"Vzz_1e21_V_per_m2": -0.63, "asymmetry": 0.41}}}, "ground_state": {"method": "r²SCAN", "program": "dft", "energy_above_hull_meV_per_atom": 109, "magnetic_order": "none"}, "notes_on_the_results": {"notes": ["In 10²¹ V/m², Vzz comes out as +3.46 (asymmetry 0.00) at Pd1, +3.19 (asymmetry 0.00) at Pd2 and +15.7 (asymmetry 0.04) at Pd3. That isn't given as a value, since it's what is left of large parts that cancel, on which our codes have disagreed.", "At Sr, P1 and P2, a coarser mesh of k-points may change the gradient by up to a quarter, or by 0.04 × 10²¹ V/m² where it is small."]}, "run_times": {"this_property": ["r²SCAN single point with electric field gradients (10 atoms, 2,250 k-points): 46 s on 16 vCPUs (Intel Xeon).", "r²SCAN single point with electric field gradients (10 atoms, 968 k-points): 63 s on 4 vCPUs (Intel Xeon).", "Together these used 16 vCPU-minutes."]}}